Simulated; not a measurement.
{"formula": "C8H6BrNS2", "space_group": "P2_1", "property": "electric field gradients and quadrupole couplings", "method": {"name": "r²SCAN+rVV10", "program": "dft", "known_error": "In our tests on 74 crystals, 83 quadrupole couplings of various elements lay typically 10% from the measured ones, and within 25% four times in five, though small ones can be far off."}, "notes": ["The gradients are for atoms at rest. Vzz is the tensor's principal value of largest size. A coupling is the size of eQVzz/h, for the isotope's tabulated quadrupole moment Q (Stone, IAEA, INDC(NDS)-0833, 2021). A site's number counts its element's sites in the structure's order.", "Our tests had no ²H, and no ¹⁴N in a molecule. Where water or a CH₃, NH₃ or NH₄ group turns, a measured coupling is an average, and can be far smaller.", "The remaining notes are on the crystal's structure and ground state.", "In a crystal of molecules, the gap in r²SCAN+rVV10 was typically 35 to 45% narrower than by G₀W₀ in our tests."], "caution": "Some of these results are doubtful; see the notes after them.", "structure": {"cell": {"a": 9.74, "b": 3.893, "c": 11.563, "beta": 96.32}, "sites": [["C", "2a", 0.1038, 0, 0.3446], ["C", "2a", 0.1226, 0.0817, 0.8932], ["C", "2a", 0.1416, 0.9228, 0.4609], ["C", "2a", 0.1916, 0.9095, 0.262], ["C", "2a", 0.2658, 0.7528, 0.4938], ["C", "2a", 0.2705, 0.862, 0.0918], ["C", "2a", 0.3177, 0.7424, 0.299], ["C", "2a", 0.3565, 0.6603, 0.4149], ["H", "2a", 0.0076, 0.1325, 0.3177], ["H", "2a", 0.0403, 0.8937, 0.8974], ["H", "2a", 0.0755, 0.9963, 0.5262], ["H", "2a", 0.1031, 0.3089, 0.9435], ["H", "2a", 0.1307, 0.1535, 0.8031], ["H", "2a", 0.4521, 0.527, 0.4421], ["N", "2a", 0.1679, 0.9734, 0.1443], ["S", "2a", 0.2882, 0.9009, 0.9453], ["S", "2a", 0.407, 0.6656, 0.1804], ["Br", "2a", 0.3126, 0.6366, 0.6532]], "relaxed_in": "r²SCAN+rVV10", "starting_structure": "a measured one from the Crystallography Open Database"}, "values": {"sites": {"C1": {"Vzz_1e21_V_per_m2": 2.47, "asymmetry": 0.14}, "C2": {"Vzz_1e21_V_per_m2": 3.12, "asymmetry": 0.14}, "C3": {"Vzz_1e21_V_per_m2": 2.24, "asymmetry": 0.29}, "C4": {"Vzz_1e21_V_per_m2": -2.09, "asymmetry": 0.53}, "C5": {"Vzz_1e21_V_per_m2": -3.19, "asymmetry": 0.89}, "C6": {"Vzz_1e21_V_per_m2": -1.64, "asymmetry": 0.22}, "C7": {"Vzz_1e21_V_per_m2": -2.33, "asymmetry": 0.04}, "C8": {"Vzz_1e21_V_per_m2": 1.97, "asymmetry": 0.29}, "H1": {"Vzz_1e21_V_per_m2": 2.88, "asymmetry": 0.06, "isotope": "2H", "quadrupole_coupling_size_MHz": 0.199, "highest_NQR_line_MHz": 0.152}, "H2": {"Vzz_1e21_V_per_m2": 2.68, "asymmetry": 0.03, "isotope": "2H", "quadrupole_coupling_size_MHz": 0.185, "highest_NQR_line_MHz": 0.141}, "H3": {"Vzz_1e21_V_per_m2": 2.87, "asymmetry": 0.07, "isotope": "2H", "quadrupole_coupling_size_MHz": 0.199, "highest_NQR_line_MHz": 0.153}, "H4": {"Vzz_1e21_V_per_m2": 2.84, "asymmetry": 0.03, "isotope": "2H", "quadrupole_coupling_size_MHz": 0.197, "highest_NQR_line_MHz": 0.149}, "H5": {"Vzz_1e21_V_per_m2": 2.8, "asymmetry": 0.04, "isotope": "2H", "quadrupole_coupling_size_MHz": 0.194, "highest_NQR_line_MHz": 0.147}, "H6": {"Vzz_1e21_V_per_m2": 2.88, "asymmetry": 0.07, "isotope": "2H", "quadrupole_coupling_size_MHz": 0.199, "highest_NQR_line_MHz": 0.153}, "N": {"Vzz_1e21_V_per_m2": -7.26, "asymmetry": 0.3, "isotope": "14N", "quadrupole_coupling_size_MHz": 3.59, "highest_NQR_line_MHz": 2.96}, "S1": {"Vzz_1e21_V_per_m2": -21.8, "asymmetry": 0.9, "isotope": "33S", "quadrupole_coupling_size_MHz": 36.6, "highest_NQR_line_MHz": 20.6}, "S2": {"Vzz_1e21_V_per_m2": 17.7, "asymmetry": 0.86, "isotope": "33S", "quadrupole_coupling_size_MHz": 29.8, "highest_NQR_line_MHz": 16.6}, "Br": {"Vzz_1e21_V_per_m2": 73.4, "asymmetry": 0.08, "Vzz_axis": "towards a neighbouring C", "isotope": "79Br", "quadrupole_coupling_size_MHz": 548, "highest_NQR_line_MHz": 274}}}, "ground_state": {"method": "r²SCAN+rVV10", "program": "dft", "energy_above_hull_meV_per_atom": 262, "magnetic_order": "none"}, "notes_on_the_results": {"notes": ["Among the atoms of Br, Vzz lies along 2 different directions.", "By Löwdin's projections, Br's p orbital along the axis of Vzz holds 1.21 electrons, and the two across it 1.94 each on average. These counts move charge from anions to cations, so they compare only between sites with like neighbours, and to about 0.03 electron. In our tests such counts followed large changes of a gradient, but not always those of about 10%.", "Where the asymmetry is near 1, Vzz's sign and axis say little."]}, "run_times": {"this_property": ["r²SCAN+rVV10 single point with electric field gradients (36 atoms, 96 k-points): 18 s on 16 vCPUs (AMD EPYC).", "r²SCAN+rVV10 single point (36 atoms, 96 k-points): 25 s on 16 vCPUs (AMD EPYC).", "Together these used 11 vCPU-minutes."]}}